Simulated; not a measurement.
{"formula": "Hg2AsF3", "space_group": "P-1", "property": "electric field gradients and quadrupole couplings", "method": {"name": "r²SCAN+rVV10", "program": "dft", "known_error": "These runs use's own PAW data, which differ from the ground state's."}, "notes": ["The gradients are for atoms at rest. Vzz is the tensor's principal value of largest size. A coupling is the size of eQVzz/h, for the isotope's tabulated quadrupole moment Q (Stone, IAEA, INDC(NDS)-0833, 2021). A site's number counts its element's sites in the structure's order.", "Spin–orbit coupling is left out, which can move the gradients at and beside Hg. In our tests it moved some heavy elements' by next to nothing, and Bi's in Bi₂Se₃ by over half.", "The remaining notes are on the crystal's structure and ground state.", "With spin–orbit coupling a gap in r²SCAN+rVV10 is usually too narrow, so it needn't be nearer the real one than the gap without."], "caution": "The crystal's structure or ground state is in some doubt; see the notes after the results.", "structure": {"cell": {"a": 4.852, "b": 7.09, "c": 7.468, "alpha": 75.06, "beta": 82.37, "gamma": 90.65}, "sites": [["Hg", "2i", 0.2308, 0.1067, 0.0633], ["Hg", "2i", 0.2388, 0.6122, 0.0691], ["As", "2i", 0.3039, 0.2592, 0.4612], ["F", "2i", 0.0516, 0.7967, 0.5127], ["F", "2i", 0.2565, 0.4185, 0.6054], ["F", "2i", 0.3577, 0.0636, 0.6488]], "relaxed_in": "r²SCAN+rVV10", "starting_structure": "a calculated one from the Alexandria database"}, "values": {"sites": {"Hg1": {"Vzz_1e21_V_per_m2": 10.1, "asymmetry": 0.69, "Vzz_axis": "at 73° to its shortest bond (to Hg)", "isotope": "201Hg", "quadrupole_coupling_size_MHz": 94.8, "highest_NQR_line_MHz": 51.0}, "Hg2": {"Vzz_1e21_V_per_m2": 11.5, "asymmetry": 0.51, "Vzz_axis": "at 74° to its shortest bond (to Hg)", "isotope": "201Hg", "quadrupole_coupling_size_MHz": 108, "highest_NQR_line_MHz": 56.1}, "As": {"Vzz_1e21_V_per_m2": -26.5, "asymmetry": 0.04, "isotope": "75As", "quadrupole_coupling_size_MHz": 200, "highest_NQR_line_MHz": 99.8}, "F1": {"Vzz_1e21_V_per_m2": 16.3, "asymmetry": 0.06}, "F2": {"Vzz_1e21_V_per_m2": 15.8, "asymmetry": 0.07}, "F3": {"Vzz_1e21_V_per_m2": 15.8, "asymmetry": 0.05}}}, "ground_state": {"method": "r²SCAN+rVV10", "program": "dft", "energy_above_hull_meV_per_atom": 86, "magnetic_order": "none"}, "notes_on_the_results": {"notes": ["We haven't compared a gradient at Hg1 and Hg2 with measurement, so the known error doesn't cover it.", "The remaining notes are on the crystal's structure and ground state.", "At its size, the gap in r²SCAN+rVV10 is typically 20 to 40% too narrow, by our tests, and can be under half the real one."]}, "run_times": {"this_property": ["r²SCAN+rVV10 single point with electric field gradients (12 atoms, 160 k-points): 57 s on 4 vCPUs (Intel Xeon)."]}}